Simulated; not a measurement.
{"formula": "La8AuSn2", "space_group": "C2/m", "property": "relaxed structure and formation energy", "method": {"name": "r²SCAN", "program": "dft", "known_error": "On alloys and other crystals with few anions or none in our tests, it missed measured formation enthalpies by 0.05 eV per atom and volumes by 1.5% on average. Its competing phases and elements may have used any of our builds. Put on one zero, their energies agreed within 0.13 meV per atom in nine of ten, but about one magnetic run in fifty ended in another state."}, "notes": ["The values with spin–orbit coupling rest on a further run, with no atom moved. All the others leave it out.", "The hull is built from a list of measured and predicted phases of these elements, in the same method. Most of those were relaxed by a learned potential and then loosely by DFT, which in a few left the potential's cell as it was.", "In our tests the cohesive energies of 22 transition metals missed by 0.4 eV per atom on average, and a compound carries its elements' errors in proportion.", "The states at the Fermi level are averaged over about 0.1 eV.", "A label such as La1 counts that element's sites, in the structure's order.", "The formation energy is relative to double hcp La, fcc Au and grey Sn.", "Our list of phases has no other structure of this formula, so none was compared.", "r²SCAN puts grey tin, the reference for Sn, about 0.1 eV per atom too far below white tin, the metal (against the real difference in Mehl et al., arXiv:2010.07168). So a metal's formation energy can be about 0.1 eV too high for each Sn atom, as our fit to measured intermetallics also finds, with a wide scatter. That changes its energy above the hull only where elemental Sn is a competing phase."], "values": {"formation_energy_eV_per_atom": -0.53, "energy_above_hull_meV_per_atom": 51, "cohesive_energy_eV_per_atom": 4.29, "band_gap_eV": 0.0, "states_at_fermi_level_per_eV_per_atom": 1.01, "unenhanced_sommerfeld_coefficient_mJ_per_K2_per_mol_of_atoms": 2.38, "density_g_per_cm3": 7.01, "volume_Å3_per_atom": 33.28, "magnetic_order": "none", "formation_energy_with_spin_orbit_eV_per_atom": -0.537, "band_gap_with_spin_orbit_eV": 0.0, "states_at_fermi_level_with_spin_orbit_per_eV_per_atom": 1.01, "dimensions_of_bonding": 3, "is_polar": false, "nearest_neighbours_Å": {"La–Au": 3.12, "La–Sn": 3.31}, "neighbours": {"La1": "1 Au at 3.29 Å, 2 Sn at 3.46 Å and 10 La at 3.53 to 4.07 Å", "La2": "1 Au at 3.13 Å, 3 Sn (2 at 3.31 and 1 at 3.44 Å) and 7 La at 3.48 to 3.90 Å", "La3": "4 Sn (1 at 3.36, 2 at 3.50 and 1 at 3.89 Å) and 8 La at 3.48 to 4.07 Å", "La4": "2 Au at 3.12 Å, 8 La at 3.26 to 4.06 Å and 1 Sn at 3.42 Å", "Au": "8 La (4 at 3.12, 2 at 3.13 and 2 at 3.29 Å) [cube]", "Sn": "10 La at 3.31 to 3.89 Å [1 more La at 4.53 Å]"}, "lowest_mixture_of_other_formulas": [{"formula": "La5AuSn2", "space_group": "Pnma", "share_of_atoms": 0.727, "formation_energy_eV_per_atom": -0.799, "structure_is_by_analogy": true}, {"formula": "La", "share_of_atoms": 0.273}], "energy_above_that_mixture_meV_per_atom": 51}, "structure": {"cell": {"a": 20.315, "b": 5.311, "c": 7.069, "beta": 106.31}, "sites": [["La", "4i", 0.0902, 0, 0.4653], ["La", "4i", 0.1536, 0, 0.9932], ["La", "4i", 0.2827, 0, 0.6902], ["La", "4i", 0.4866, 0, 0.2168], ["Au", "2a", 0, 0, 0], ["Sn", "4i", 0.3234, 0, 0.2614]], "relaxed_in": "r²SCAN", "before_relaxation": {"source": "a calculated one from the Alexandria database", "space_group": "C2/m", "cell": {"a": 20.133, "b": 5.331, "c": 7.06, "beta": 106.25}, "sites": [["La", "4i", 0.0913, 0, 0.469], ["La", "4i", 0.1536, 0, 0.9909], ["La", "4i", 0.2849, 0, 0.6903], ["La", "4i", 0.487, 0, 0.2222], ["Au", "2a", 0, 0, 0], ["Sn", "4i", 0.3222, 0, 0.2585]]}}, "notes_on_the_results": {"notes": ["DFT reaches this structure both by itself and after a learned potential has taken the relaxation's first steps. No distortion of lower symmetry was looked for, except any that an order of spins or orbitals brings, so the crystal may be unstable against one.", "No lower state came from starting with parallel or opposed spins."]}, "run_times": {"relaxation_and_ground_state": ["The learned potential PET-MAD, first guess at the structure, which DFT may not use (11 atoms): 13 s on 4 vCPUs (AMD EPYC).", "r²SCAN single point, 4 runs (11 atoms): from 24 s (100 k-points, light settings) to 49 s (36 k-points, spin-polarised) on 4 vCPUs (AMD EPYC), summing to 2.4 min.", "r²SCAN single point, 17 runs: from 17 s (11 atoms, 100 k-points, spin-polarised, light settings) to 66 s (22 atoms, 50 k-points, spin-polarised, light settings) on 16 vCPUs (AMD EPYC), summing to 8.3 min.", "r²SCAN relaxation, 6 runs (11 atoms): from 13 s (120 k-points, 2 steps) to 1.7 min (120 k-points, spin-polarised, 10 steps) on 16 vCPUs (AMD EPYC), summing to 5.9 min.", "r²SCAN single point with band energies (11 atoms, 120 k-points, bands at 180 k-points): 23 s on 16 vCPUs (AMD EPYC).", "r²SCAN single point with density of states (11 atoms, 48 k-points, 384-point k-mesh for the density of states): 19 s on 16 vCPUs (AMD EPYC).", "r²SCAN+SOC single point with density of states (11 atoms, 48 k-points, 384-point k-mesh for the density of states): 89 s on 16 vCPUs (AMD EPYC).", "Together these used 4.5 vCPU-hours."]}}